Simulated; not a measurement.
{"formula": "Mg6CrVO8", "space_group": "P4/mmm", "property": "band gap", "method": {"name": "HSE06, without phonons or spin–orbit coupling", "program": "dft", "known_error": "In our tests on 44 magnetic insulators of 3d metals, HSE06 missed the measured gap, mostly an edge of absorption, by 0.7 eV on average, and was usually too wide."}, "notes": ["HSE06 can hold up moments and open a false gap in a compound that is really a metal, as many with one d electron or a mixed valence are.", "The remaining notes are on the crystal's structure and ground state.", "r²SCAN+U can choose the wrong magnetic order, or give one to a crystal that really has none."], "caution": "Some of these results are doubtful; see the notes after them.", "structure": {"cell": {"a": 4.27, "c": 8.428}, "sites": [["Mg", "1a", 0, 0, 0], ["Mg", "1b", 0, 0, 0.5], ["Mg", "4i", 0, 0.5, 0.2488], ["Cr", "1c", 0.5, 0.5, 0], ["V", "1d", 0.5, 0.5, 0.5], ["O", "2e", 0, 0.5, 0.5], ["O", "2f", 0, 0.5, 0], ["O", "2g", 0, 0, 0.2503], ["O", "2h", 0.5, 0.5, 0.2474]], "relaxed_in": "r²SCAN+U (U = 1 eV on Cr and 1 eV on V)", "starting_structure": "a calculated one from the Materials Project"}, "values": {"band_gap_eV": 1.42, "gap_type": null, "least_direct_gap_eV": null, "sizes_of_the_largest_moments_within_atomic_spheres_μB": {"Cr": 3.17, "V": 2.2}}, "ground_state": {"method": "r²SCAN+U", "program": "dft", "energy_above_hull_meV_per_atom": 89, "band_gap_eV": 0.0, "magnetic_order": "antiferromagnetic"}, "notes_on_the_results": {"notes": ["Whether the gap is direct is left open, since the calculated cell, of 64 atoms, is nearly 32 copies of a smaller one, whose bands it folds together.", "HSE06's state is the lower of two that were found with the d or f orbitals filled differently, by 2 meV per atom.", "The structure was relaxed as a metal's, since r²SCAN+U leaves it no gap.", "The remaining notes are on the crystal's structure and ground state.", "Another structure of this formula, one from the Materials Project in space group P4/mmm too but with its atoms arranged differently, lies 9 meV per atom below the crystal.", "The lowest calculated mixture of competing phases rests on the fitted energy of Cr, with which that metal's compounds are usually off by 0.1 eV for each of its atoms, and seldom by over 0.3. Alloys and other metal-rich compounds of Cr are left out in r²SCAN+U, and one of them might lower the mixture.", "The crystal comes out as a metal with its U, which suits insulators: a U favours moments, and an order of charges or orbitals that would open a gap can be missed."]}, "run_times": {"this_property": ["HSE06 single point with band energies, 3 runs (64 atoms, 8 k-points, spin-polarised): from 69 s (bands at 4 k-points) to 2.7 min (bands at 7 k-points) on 32 vCPUs (AMD EPYC), summing to 5.4 min.", "PBEsol+U single point, 2 runs (64 atoms, 9 k-points, spin-polarised): 18 to 29 s each on 4 vCPUs (AMD EPYC).", "PBEsol+U search for the lowest filling of the orbitals (64 atoms, 9 k-points, spin-polarised, light settings): 5.0 min on 16 vCPUs (AMD EPYC).", "Together these used 4.3 vCPU-hours."]}}